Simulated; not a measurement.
{"formula": "SrAgZn2In", "space_group": "Imm2", "property": "plasma frequency and Fermi velocity", "method": {"name": "r²SCAN", "program": "The DFT code and BoltzTraP2 26.3.1", "known_error": "In our tests on 28 metals, its plasma frequencies missed the measured ones by 13% in the median and were mostly too high, most of all in the magnets Fe and FeSn, at 1.7 and 2.6 times the measured."}, "notes": ["BoltzTraP2 interpolated the bands from 306 irreducible k-points. The sums over the Fermi surface are at 300 K, without spin–orbit coupling. The plasma frequency is Drude's, unscreened. All electrons are taken to have one mean free path λ, which isn't calculated. Correlations that make electrons heavier are left out."], "values": {"plasma_frequency_eV": 5.83, "rms_fermi_velocity_1e5_m_per_s": 7.83, "resistivity_times_mean_free_path_1e-16_ohm_m2": 12.1, "lowest_plasma_frequency_eV": 5.26, "highest_plasma_frequency_eV": 6.1, "resistivity_times_mean_free_path_along_best_axis_1e-16_ohm_m2": 10.5, "resistivity_times_mean_free_path_along_worst_axis_1e-16_ohm_m2": 16.3}, "structure": {"cell": {"a": 4.431, "b": 4.397, "c": 11.639}, "sites": [["Sr", "2a", 0, 0, 0], ["Ag", "2a", 0, 0, 0.389], ["Zn", "2a", 0, 0, 0.6132], ["Zn", "2b", 0, 0.5, 0.2413], ["In", "2b", 0, 0.5, 0.7474]], "relaxed_in": "r²SCAN", "starting_structure": "a calculated one from the Alexandria database"}, "ground_state": {"method": "r²SCAN", "program": "dft", "energy_above_hull_meV_per_atom": 71, "magnetic_order": "none"}, "notes_on_the_results": {"notes": ["The plasma frequency is 6.10 eV along a, 6.09 along b and 5.26 along c, with a root mean square of 5.83. On their own k-mesh, these sums have 0.48 states per eV and atom at the Fermi level.", "The resistivity times λ is 10.5 × 10⁻¹⁶ Ω m² along b, 10.9 along a and 16.3 along c, with a harmonic mean of 12.1."]}, "run_times": {"this_property": ["r²SCAN single point with band energies, 3 runs (5 atoms, 392 k-points): from 23 s (bands at 143 k-points) to 38 s (bands at 320 k-points) on 4 vCPUs (AMD EPYC), summing to 96 s.", "BoltzTraP2, band interpolation and Boltzmann transport, 2 runs (5 atoms, 5 bands): 12 s (306 irreducible k-points) and 13 s (143 irreducible k-points) on 4 vCPUs (Intel Xeon).", "Together these used 8.1 vCPU-minutes."]}}